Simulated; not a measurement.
{"formula": "Sr3SiO", "space_group": "Pnma", "property": "point defect", "of": {"defect": "Si on O's site"}, "method": {"name": "HSE06 supercell at one k-point, with the atoms held where r²SCAN+rVV10 left them after a search in PBEsol, and corrected for its size", "program": "VASP 6.6.1, with our DFT code for the band gap and the permittivities, and pydefect 0.10.1 for the correction", "known_error": "This sort of defect wasn't checked systematically, but donors' levels deeper than 0.1 eV were 0.3 eV from measured ones on average, and anion vacancies' 0.5 eV."}, "caution": "Some of these results are doubtful; see the notes after them.", "values": {"host_band_gap_eV": 0.7, "stable_charges": null, "transition_levels": [{"charges": "+1/-2", "above_valence_band_eV": null, "below_conduction_band_eV": null}]}, "structure": {"cell": {"a": 7.099, "b": 10.046, "c": 7.103}, "sites": [["Sr", "4c", 0.0069, 0.25, 0.0559], ["Sr", "8d", 0.2237, 0.0289, 0.7234], ["Si", "4c", 0.4811, 0.25, -0.0042], ["O", "4a", 0, 0, 0]], "relaxed_in": "r²SCAN+rVV10", "starting_structure": "a measured one from the Crystallography Open Database"}, "ground_state": {"method": "r²SCAN+rVV10", "program": "our DFT code", "energy_above_hull_meV_per_atom": 0, "magnetic_order": "none"}, "notes_on_the_results": {"notes": ["Charges from +2 to −2 were calculated, in a supercell of 60 atoms whose images lie 10.0 Å apart. There, at one mean-value k-point, away from Γ, VASP relaxed 17 defect structures with PBEsol, and then, with r²SCAN+rVV10, the best at each charge that the defect held. A relaxation stops, often at its first step in the second functional, once it is predicted to gain under 4 meV more in the first or 8 meV in the second, and that gain is counted. One that runs out of steps may have up to 50 meV left. The size correction (after Kumagai and Oba) uses a static permittivity of 24 to 28 by axis, from our DFT code's perturbation theory with r²SCAN. That functional gives this crystal a direct gap of only 0.50 eV, so the permittivity is a rough one, from a coarse k-mesh that avoids the points of high symmetry.", "VASP then ran HSE06 on four of the defect's structures and on the perfect cell, with the atoms held. Those are the states that were stable in r²SCAN or might become so, and the hybrid hasn't tested any other charge. The valence-band top is the perfect cell's highest level, moved by r²SCAN's step from its k-point to the true top, and the gap of 0.7 eV is HSE06's by our DFT code.", "As the Fermi level rises through the gap, the defect's charge seems to go from +1 to −2. (+1/−2) isn't settled: at a charge of −1, not every starting structure settled in the search for a distortion that traps its hole. The charge of +1 may not be stable at all, since the state at a charge of −1 may lie lower.", "Counting from the valence-band top, the study from r²SCAN+rVV10's energies, in the same gap, has (0/−2) unsettled at 0.39 eV. Not all of that study's levels are settled.", "At a charge of −2, it has 1 Si at 2.37 Å, where O had 6 Sr at 2.54 Å (of which 6 Sr are now 2.97 to 5.78 Å away), and lies 3.8 Å off the site, and one Si atom has moved 1.3 Å away from the defect's site. At a charge of +1, with three unpaired electrons and 41% of the atoms' spin on two Si, it has 1 Si at 2.23 Å, where O had 6 Sr at 2.54 Å (of which 6 Sr are now 3.03 to 5.82 Å away), and lies 3.7 Å off the site, and one Si atom has moved 1.2 Å away from the defect's site.", "At a charge of +1 a carrier has a wide orbital, which in so small a cell gains up to 0.09 eV too much by exchange with itself, so it may be bound that much less.", "Not every starting structure settled in the search for a distortion that traps a hole at a charge of −2, so a lower state at a charge of −1 may have been missed.", "These further numbers aren't settled. By HSE06's own states, at +2, +1, 0 and −2, (+1/−2) lies 0.35 eV above the valence-band top. The energy of a hole in a wide orbital depends on the cell. At its one k-point, the perfect crystal's highest filled level lies 0.26 eV below the valence-band top, and the hole gains up to 0.09 eV by exchange with itself.", "Each charge's spin was chosen in PBEsol, at a k-point that splits degenerate levels, so a higher one may be the true one. At a charge of −2 and +1 it has moved so far that it is really an interstitial beside a vacancy. Only the nearest neighbours are listed, so longer bonds may be left out.", "The remaining notes are on the crystal's structure and ground state.", "In r²SCAN+rVV10, a gap as narrow as this crystal's is often half the real one, or less."]}, "run_times": {"this_property": ["Our DFT code, r²SCAN single point, 2 runs (20 atoms): 13 s (24 k-points) and 24 s (72 k-points) on 4 vCPUs (AMD EPYC).", "Our DFT code, r²SCAN single point with band energies (20 atoms, 54 k-points, bands at 74 k-points): 15 s on 16 vCPUs (AMD EPYC).", "Our DFT code, r²SCAN single point with band energies, 2 runs (20 atoms): 17 s (54 k-points, bands at 5 k-points) and 17 s (32 k-points, bands at 4 k-points) on 4 vCPUs (AMD EPYC).", "Our DFT code, HSE06 single point (20 atoms, 32 k-points): 62 s on 32 vCPUs (AMD EPYC).", "Our DFT code, r²SCAN DFPT permittivity and Born charges with their ground state (20 atoms, 3×3×3 k-mesh): 3.2 min on 16 vCPUs (AMD EPYC).", "Our DFT code, r²SCAN DFPT Γ-point phonons with their ground state (20 atoms, 3×3×3 k-mesh): 28 min on 16 vCPUs (AMD EPYC).", "pydefect, finite-size charge corrections, 25 runs: 2 to 4 s each on 4 vCPUs, summing to 56 s.", "Its runs, timed or not, include those on the perfect crystal, and the semilocal search for the defect's structures."]}}